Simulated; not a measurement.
{"material": "Si₀.₄₃₇₅Ge₀.₅₆₂₅/Si₀.₉₆₈₇₅Ge₀.₀₃₁₂₅ on Si(001)", "family": "junctions of silicon, germanium and tin", "design": {"substrate": "Si", "face": "001", "first": "Si0.4375Ge0.5625", "second": "Si0.96875Ge0.03125"}, "junction": "Si₀.₄₃₇₅Ge₀.₅₆₂₅/Si₀.₉₆₈₇₅Ge₀.₀₃₁₂₅ on Si(001)", "substrate": "Si", "face": "001", "method": "VASP. Each layer is strained to the substrate's lattice and relaxed in r²SCAN+rVV10. Its band edges are HSE06's, plus the shift that spin–orbit coupling gives the valence edge in r²SCAN. A superlattice of the two, relaxed in r²SCAN, lines them up. An alloy's conduction edge is the centre of its lowest unfolded valley. Its valence edge comes from the centre of its cell's three top levels, split again by the standard three-band formula, with its parents' calculated splitting under this strain and the cell's own strength of spin–orbit coupling.", "check_against_measurements": {"summary": "Against 19 measured junctions on (001), the barrier for holes missed by 0.10 eV on average, which passed narrowly. Most were measured by only one laboratory each, 17 have pure silicon as one side, and only three differ in tin, by up to 10%. The four barriers for electrons all join silicon to alloys with at most 35% germanium, so those in germanium-rich or tin alloys are unchecked, as are junctions of germanium with its tin alloys, the (110) face and the gaps.", "properties": {"barrier for holes": {"bar": "met", "least_change_taken_as_resolved": "0.2 eV"}, "barrier for electrons": {"bar": "missed, with only four measured junctions against the six needed, though those were 0.05 eV off on average", "least_change_taken_as_resolved": "0.2 eV"}}}, "limits": "The atoms are at rest and the interfaces abrupt. Each layer is taken as coherent and uniform, whether or not it could be grown so. This method's gaps are mostly too small, by up to about 0.3 eV in cubic III–V compounds, 0.5 in cubic II–VI ones and 0.9 in ZnO, so it can close a narrow gap that is really open. Against the centre of the top levels in cells of 256 atoms, in r²SCAN without spin–orbit coupling, an alloy's valence edge was mostly within 0.04 eV, but up to 0.12 too low in alloys of very unlike anions, whose highest, partly localised level lay up to 0.18 above it. The small cell also mixes the valleys, so the conduction edge can lie 0.3 eV above the cell's lowest level, and is then uncertain by about 0.1.", "definition": "A barrier is the step in energy that a carrier meets in passing from the first layer into the second, as the mean of the superlattice's two interfaces. For electrons it is the second layer's conduction edge less the first's, and for holes the first layer's valence edge less the second's.", "barriers_eV": {"HSE06": {"electrons": -0.189, "holes": 0.507}, "HSE06 with spin–orbit coupling": {"electrons": -0.189, "holes": 0.553}}, "alignment_as_calculated": "of type II, with electrons in the second layer and holes in the first, whose edges lie 0.54 eV apart, though its smaller barrier is near enough to zero for the method's error to change the type", "first_layer": {"material": "Si0.4375Ge0.5625", "cell": "one special quasirandom structure of 32 atoms", "unstrained_a_by_Vegards_law_A": 5.555, "mean_strain_in_plane_percent": -2.21, "strain_along_growth_axis_percent": 1.36, "mean_tensile_stress_in_plane_GPa": -3.6, "mean_bond_lengths_A": {"Ge–Ge": 2.417, "Si–Ge": 2.376, "Si–Si": 2.338}, "band_gap_eV": {"HSE06": 0.798, "HSE06 with spin–orbit coupling": 0.733}, "HSE06_valleys_above_conduction_edge_eV": {"Δ": [0.0, 0.0, 0.31], "X": [0.14, 0.14, 0.43], "L": [0.56, 0.58, 0.57, 0.54], "Γ": [1.69]}, "splitting_of_top_two_valence_bands_from_its_parents_under_this_strain_eV": 0.1, "small_cells_own_highest_level_above_the_valence_edge_eV": 0.002, "structure_before_relaxing": {"cell_A": [[7.682, 0.0, 0.0], [0.0, 7.682, 0.0], [0.0, 0.0, 11.346]], "symbols": ["Si", "Ge", "Ge", "Si", "Si", "Si", "Ge", "Si", "Ge", "Ge", "Si", "Si", "Ge", "Ge", "Si", "Ge", "Ge", "Si", "Ge", "Si", "Ge", "Si", "Ge", "Ge", "Ge", "Ge", "Si", "Ge", "Ge", "Si", "Si", "Ge"], "positions_A": [[0.0, 0.0, 0.709], [1.92, 0.0, 2.127], [1.92, 1.92, 3.546], [0.0, 1.92, 4.964], [0.0, 0.0, 6.382], [1.92, 0.0, 7.801], [1.92, 1.92, 9.219], [0.0, 1.92, 10.637], [0.0, 3.841, 0.709], [1.92, 3.841, 2.127], [1.92, 5.762, 3.546], [0.0, 5.762, 4.964], [0.0, 3.841, 6.382], [1.92, 3.841, 7.801], [1.92, 5.762, 9.219], [0.0, 5.762, 10.637], [3.841, 0.0, 0.709], [5.762, 0.0, 2.127], [5.762, 1.92, 3.546], [3.841, 1.92, 4.964], [3.841, 0.0, 6.382], [5.762, 0.0, 7.801], [5.762, 1.92, 9.219], [3.841, 1.92, 10.637], [3.841, 3.841, 0.709], [5.762, 3.841, 2.127], [5.762, 5.762, 3.546], [3.841, 5.762, 4.964], [3.841, 3.841, 6.382], [5.762, 3.841, 7.801], [5.762, 5.762, 9.219], [3.841, 5.762, 10.637]]}, "structure_after_relaxing": {"cell_A": [[7.682, 0.0, 0.0], [0.0, 7.682, 0.0], [0.0, 0.0, 11.261]], "symbols": ["Si", "Ge", "Ge", "Si", "Si", "Si", "Ge", "Si", "Ge", "Ge", "Si", "Si", "Ge", "Ge", "Si", "Ge", "Ge", "Si", "Ge", "Si", "Ge", "Si", "Ge", "Ge", "Ge", "Ge", "Si", "Ge", "Ge", "Si", "Si", "Ge"], "positions_A": [[-0.029, 0.014, 0.704], [1.887, -0.02, 2.116], [1.914, 1.913, 3.576], [-0.008, 1.889, 4.97], [-0.001, -0.014, 6.335], [1.888, -0.023, 7.725], [1.882, 1.88, 9.151], [-0.01, 1.889, 10.579], [-0.0, 3.828, 0.676], [1.908, 3.864, 2.146], [1.884, 5.773, 3.544], [-0.007, 5.795, 4.918], [-0.03, 3.855, 6.305], [1.909, 3.861, 7.751], [1.911, 5.796, 9.122], [-0.007, 5.797, 10.524], [3.871, -0.016, 0.732], [5.795, -0.022, 2.117], [5.769, 1.88, 3.547], [3.85, 1.906, 4.947], [3.841, 0.012, 6.363], [5.793, -0.021, 7.725], [5.8, 1.914, 9.122], [3.849, 1.909, 10.552], [3.841, 3.858, 0.704], [5.774, 3.862, 2.145], [5.799, 5.797, 3.519], [3.848, 5.773, 4.888], [3.872, 3.826, 6.334], [5.775, 3.863, 7.749], [5.771, 5.77, 9.097], [3.848, 5.775, 10.494]]}}, "second_layer": {"material": "Si0.96875Ge0.03125", "cell": "one special quasirandom structure of 32 atoms", "unstrained_a_by_Vegards_law_A": 5.439, "mean_strain_in_plane_percent": -0.13, "strain_along_growth_axis_percent": 0.04, "mean_tensile_stress_in_plane_GPa": -0.2, "mean_bond_lengths_A": {"Si–Ge": 2.384, "Si–Si": 2.351}, "band_gap_eV": {"HSE06": 1.116, "HSE06 with spin–orbit coupling": 1.097}, "HSE06_valleys_above_conduction_edge_eV": {"Δ": [0.0, 0.0, 0.01], "X": [0.12, 0.12, 0.14], "L": [1.07, 1.07, 1.07, 1.07], "Γ": [2.16]}, "splitting_of_top_two_valence_bands_from_its_parents_under_this_strain_eV": 0.011, "small_cells_own_highest_level_above_the_valence_edge_eV": -0.001, "structure_before_relaxing": {"cell_A": [[7.682, 0.0, 0.0], [0.0, 7.682, 0.0], [0.0, 0.0, 10.891]], "symbols": ["Si", "Si", "Si", "Si", "Si", "Si", "Si", "Si", "Si", "Si", "Si", "Si", "Si", "Si", "Si", "Si", "Si", "Si", "Si", "Si", "Si", "Si", "Si", "Si", "Si", "Si", "Si", "Si", "Si", "Ge", "Si", "Si"], "positions_A": [[0.0, 0.0, 0.681], [1.92, 0.0, 2.042], [1.92, 1.92, 3.403], [0.0, 1.92, 4.765], [0.0, 0.0, 6.126], [1.92, 0.0, 7.488], [1.92, 1.92, 8.849], [0.0, 1.92, 10.21], [0.0, 3.841, 0.681], [1.92, 3.841, 2.042], [1.92, 5.762, 3.403], [0.0, 5.762, 4.765], [0.0, 3.841, 6.126], [1.92, 3.841, 7.488], [1.92, 5.762, 8.849], [0.0, 5.762, 10.21], [3.841, 0.0, 0.681], [5.762, 0.0, 2.042], [5.762, 1.92, 3.403], [3.841, 1.92, 4.765], [3.841, 0.0, 6.126], [5.762, 0.0, 7.488], [5.762, 1.92, 8.849], [3.841, 1.92, 10.21], [3.841, 3.841, 0.681], [5.762, 3.841, 2.042], [5.762, 5.762, 3.403], [3.841, 5.762, 4.765], [3.841, 3.841, 6.126], [5.762, 3.841, 7.488], [5.762, 5.762, 8.849], [3.841, 5.762, 10.21]]}, "structure_after_relaxing": {"cell_A": [[7.682, 0.0, 0.0], [0.0, 7.682, 0.0], [0.0, 0.0, 10.882]], "symbols": ["Si", "Si", "Si", "Si", "Si", "Si", "Si", "Si", "Si", "Si", "Si", "Si", "Si", "Si", "Si", "Si", "Si", "Si", "Si", "Si", "Si", "Si", "Si", "Si", "Si", "Si", "Si", "Si", "Si", "Ge", "Si", "Si"], "positions_A": [[0.003, 0.0, 0.685], [1.92, 0.0, 2.04], [1.92, 1.917, 3.396], [0.004, 1.917, 4.756], [0.001, -0.0, 6.122], [1.92, 0.0, 7.482], [1.92, 1.92, 8.841], [0.004, 1.917, 10.207], [-0.0, 3.841, 0.68], [1.92, 3.841, 2.04], [1.92, 5.765, 3.396], [0.004, 5.765, 4.756], [0.024, 3.841, 6.102], [1.92, 3.841, 7.481], [1.92, 5.762, 8.841], [0.004, 5.765, 10.207], [3.838, 0.0, 0.685], [5.762, 0.0, 2.041], [5.762, 1.921, 3.401], [3.837, 1.917, 4.756], [3.84, -0.0, 6.122], [5.762, -0.0, 7.483], [5.762, 1.897, 8.862], [3.837, 1.917, 10.207], [3.841, 3.841, 0.68], [5.762, 3.841, 2.04], [5.762, 5.761, 3.401], [3.837, 5.765, 4.756], [3.817, 3.841, 6.102], [5.762, 3.841, 7.482], [5.762, 5.785, 8.862], [3.837, 5.765, 10.207]]}}, "superlattice_before_relaxing": {"cell_A": [[7.682, 0.0, 0.0], [0.0, 7.682, 0.0], [0.0, 0.0, 33.215]], "symbols": ["Si", "Ge", "Ge", "Si", "Si", "Si", "Ge", "Si", "Ge", "Ge", "Si", "Si", "Ge", "Ge", "Si", "Ge", "Ge", "Si", "Ge", "Si", "Ge", "Si", "Ge", "Ge", "Ge", "Ge", "Si", "Ge", "Ge", "Si", "Si", "Ge", "Si", "Ge", "Ge", "Si", "Ge", "Ge", "Si", "Si", "Ge", "Si", "Ge", "Si", "Ge", "Ge", "Si", "Ge", "Si", "Si", "Si", "Si", "Si", "Si", "Si", "Si", "Si", "Si", "Si", "Si", "Si", "Si", "Si", "Si", "Si", "Si", "Si", "Si", "Si", "Si", "Si", "Si", "Si", "Si", "Si", "Si", "Si", "Ge", "Si", "Si", "Si", "Si", "Si", "Si", "Si", "Si", "Si", "Si", "Si", "Si", "Si", "Si", "Si", "Si", "Si", "Si"], "positions_A": [[7.653, 0.014, 0.704], [1.887, 7.662, 2.116], [1.914, 1.913, 3.576], [7.674, 1.889, 4.97], [7.681, 7.668, 6.335], [1.888, 7.659, 7.725], [1.882, 1.88, 9.151], [7.672, 1.889, 10.579], [7.682, 3.828, 0.676], [1.908, 3.864, 2.146], [1.884, 5.773, 3.544], [7.675, 5.795, 4.918], [7.652, 3.855, 6.305], [1.909, 3.861, 7.751], [1.911, 5.796, 9.122], [7.675, 5.797, 10.524], [3.871, 7.666, 0.732], [5.795, 7.66, 2.117], [5.769, 1.88, 3.547], [3.85, 1.906, 4.947], [3.841, 0.012, 6.363], [5.793, 7.661, 7.725], [5.8, 1.914, 9.122], [3.849, 1.909, 10.552], [3.841, 3.858, 0.704], [5.774, 3.862, 2.145], [5.799, 5.797, 3.519], [3.848, 5.773, 4.888], [3.872, 3.826, 6.334], [5.775, 3.863, 7.749], [5.771, 5.77, 9.097], [3.848, 5.775, 10.494], [7.653, 0.014, 11.965], [1.887, 7.662, 13.377], [1.914, 1.913, 14.838], [7.674, 1.889, 16.231], [7.682, 3.828, 11.937], [1.908, 3.864, 13.407], [1.884, 5.773, 14.805], [7.675, 5.795, 16.179], [3.871, 7.666, 11.993], [5.795, 7.66, 13.378], [5.769, 1.88, 14.808], [3.85, 1.906, 16.208], [3.841, 3.858, 11.965], [5.774, 3.862, 13.407], [5.799, 5.797, 14.78], [3.848, 5.773, 16.149], [0.003, 0.0, 17.577], [1.92, 0.0, 18.932], [1.92, 1.917, 20.287], [0.004, 1.917, 21.648], [0.001, 0.0, 23.014], [1.92, 0.0, 24.373], [1.92, 1.92, 25.733], [0.004, 1.917, 27.099], [7.682, 3.841, 17.572], [1.92, 3.841, 18.932], [1.92, 5.765, 20.287], [0.004, 5.765, 21.648], [0.024, 3.841, 22.993], [1.92, 3.841, 24.372], [1.92, 5.762, 25.733], [0.004, 5.765, 27.099], [3.838, 0.0, 17.577], [5.762, 0.0, 18.933], [5.762, 1.921, 20.293], [3.837, 1.917, 21.648], [3.84, 0.0, 23.014], [5.762, 7.682, 24.374], [5.762, 1.897, 25.753], [3.837, 1.917, 27.099], [3.841, 3.841, 17.572], [5.762, 3.841, 18.932], [5.762, 5.761, 20.293], [3.837, 5.765, 21.648], [3.817, 3.841, 22.993], [5.762, 3.841, 24.373], [5.762, 5.785, 25.753], [3.837, 5.765, 27.099], [0.003, 0.0, 28.459], [1.92, 0.0, 29.815], [1.92, 1.917, 31.17], [0.004, 1.917, 32.53], [7.682, 3.841, 28.454], [1.92, 3.841, 29.814], [1.92, 5.765, 31.17], [0.004, 5.765, 32.53], [3.838, 0.0, 28.459], [5.762, 0.0, 29.815], [5.762, 1.921, 31.175], [3.837, 1.917, 32.53], [3.841, 3.841, 28.454], [5.762, 3.841, 29.815], [5.762, 5.761, 31.175], [3.837, 5.765, 32.53]]}, "superlattice_after_relaxing": {"cell_A": [[7.682, 0.0, 0.0], [0.0, 7.682, 0.0], [0.0, 0.0, 33.215]], "symbols": ["Si", "Ge", "Ge", "Si", "Si", "Si", "Ge", "Si", "Ge", "Ge", "Si", "Si", "Ge", "Ge", "Si", "Ge", "Ge", "Si", "Ge", "Si", "Ge", "Si", "Ge", "Ge", "Ge", "Ge", "Si", "Ge", "Ge", "Si", "Si", "Ge", "Si", "Ge", "Ge", "Si", "Ge", "Ge", "Si", "Si", "Ge", "Si", "Ge", "Si", "Ge", "Ge", "Si", "Ge", "Si", "Si", "Si", "Si", "Si", "Si", "Si", "Si", "Si", "Si", "Si", "Si", "Si", "Si", "Si", "Si", "Si", "Si", "Si", "Si", "Si", "Si", "Si", "Si", "Si", "Si", "Si", "Si", "Si", "Ge", "Si", "Si", "Si", "Si", "Si", "Si", "Si", "Si", "Si", "Si", "Si", "Si", "Si", "Si", "Si", "Si", "Si", "Si"], "positions_A": [[7.659, -0.001, 0.695], [1.889, 7.664, 2.113], [1.914, 1.91, 3.579], [7.674, 1.887, 4.971], [7.68, 7.666, 6.334], [1.887, 7.658, 7.725], [1.88, 1.878, 9.155], [7.671, 1.887, 10.585], [7.681, 3.84, 0.678], [1.91, 3.86, 2.149], [1.887, 5.773, 3.542], [7.675, 5.796, 4.913], [7.651, 3.856, 6.304], [1.908, 3.861, 7.753], [1.91, 5.797, 9.125], [7.674, 5.799, 10.528], [3.866, 7.674, 0.707], [5.792, 7.662, 2.103], [5.77, 1.876, 3.547], [3.851, 1.905, 4.948], [3.842, 0.012, 6.365], [5.794, 7.66, 7.726], [5.801, 1.913, 9.124], [3.849, 1.907, 10.557], [3.841, 3.847, 0.697], [5.772, 3.858, 2.147], [5.797, 5.8, 3.512], [3.849, 5.774, 4.887], [3.873, 3.826, 6.335], [5.776, 3.863, 7.751], [5.772, 5.77, 9.098], [3.848, 5.777, 10.496], [7.651, 0.013, 11.975], [1.885, 7.661, 13.388], [1.917, 1.917, 14.843], [7.676, 1.918, 16.236], [7.682, 3.828, 11.942], [1.91, 3.866, 13.411], [1.885, 5.77, 14.817], [7.678, 5.768, 16.197], [3.873, 7.664, 12.003], [5.796, 7.659, 13.396], [5.766, 1.89, 14.82], [3.848, 1.913, 16.228], [3.84, 3.859, 11.966], [5.772, 3.864, 13.41], [5.798, 5.789, 14.797], [3.846, 5.771, 16.174], [-0.003, -0.005, 17.574], [1.919, -0.002, 18.927], [1.919, 1.919, 20.28], [0.005, 1.918, 21.646], [0.002, 0.0, 23.012], [1.921, 0.001, 24.371], [1.921, 1.921, 25.73], [0.005, 1.917, 27.095], [7.676, 3.848, 17.567], [1.92, 3.844, 18.921], [1.921, 5.764, 20.283], [0.005, 5.765, 21.646], [0.025, 3.842, 22.991], [1.921, 3.841, 24.37], [1.921, 5.762, 25.73], [0.005, 5.765, 27.096], [3.844, 0.014, 17.587], [5.763, -0.002, 18.939], [5.763, 1.923, 20.292], [3.836, 1.917, 21.643], [3.84, 0.001, 23.011], [5.761, 7.683, 24.372], [5.761, 1.897, 25.752], [3.836, 1.919, 27.096], [3.848, 3.829, 17.573], [5.763, 3.845, 18.933], [5.761, 5.761, 20.296], [3.836, 5.766, 21.647], [3.816, 3.841, 22.99], [5.761, 3.841, 24.37], [5.761, 5.785, 25.752], [3.836, 5.764, 27.098], [0.005, 0.001, 28.455], [1.921, 0.001, 29.813], [1.92, 1.913, 31.176], [-0.005, 1.892, 32.526], [7.684, 3.84, 28.451], [1.918, 3.839, 29.818], [1.917, 5.768, 31.171], [-0.005, 5.788, 32.524], [3.836, 0.001, 28.454], [5.76, 0.001, 29.803], [5.761, 1.917, 31.165], [3.845, 1.917, 32.523], [3.839, 3.84, 28.455], [5.764, 3.84, 29.808], [5.764, 5.764, 31.159], [3.845, 5.764, 32.508]]}, "run_times": ["r²SCAN+rVV10 relaxation of a strained layer in VASP, 2 runs (32 atoms): 702 to 1,274 s each on 16 vCPUs (Intel Xeon).", "r²SCAN and HSE06 levels of a strained layer in VASP, 2 runs (32 atoms): 730 to 2,419 s each on 16 vCPUs (AMD EPYC).", "r²SCAN levels of a strained layer, without and with spin–orbit coupling, in VASP, 2 runs (32 atoms): 376 to 833 s each on 16 vCPUs (AMD EPYC).", "r²SCAN relaxation of the superlattice in VASP (96 atoms): 1,007 s on 60 vCPUs (AMD EPYC)."]}